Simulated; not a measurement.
{"formula": "Cs2Sb", "space_group": "Pnma", "property": "relaxed structure and ground state", "method": {"name": "PBE+D3", "program": "dft", "in_general": "The crystal is relaxed with density functional theory in a plane-wave PAW code, using PBE+D3, with spin. That is PBE, a GGA functional, with the D3(BJ) correction for dispersion forces. DFT starts from a learned potential's guess (PET-MAD or PET-OMat) where that lies near the starting structure, and from the starting structure too where the guess goes far. A few collinear magnetic orders are tried wherever a moment survives, and the relaxation keeps the starting symmetry unless such an order lowers it. All this is at 0 K, for perfectly ordered crystals, without zero-point energy, spin–orbit coupling or a Hubbard U."}, "values": {"volume_Å3_per_atom": 47.45, "density_g_per_cm3": 4.52, "formation_energy_eV_per_atom": -0.428, "band_gap_eV": 0.34, "least_direct_gap_eV": 0.45, "magnetic_order": "none"}, "structure": {"cell": {"a": 16.071, "b": 6.35, "c": 11.159}, "sites": [["Cs", "4c", 0.0051, 0.25, 0.1703], ["Cs", "4c", 0.2023, 0.25, 0.9081], ["Cs", "4c", 0.2541, 0.25, 0.2411], ["Cs", "4c", 0.4405, 0.25, 0.9167], ["Sb", "4c", 0.1665, 0.25, 0.5654], ["Sb", "4c", 0.348, 0.25, 0.5937]], "relaxed_in": "PBE+D3", "starting_structure": "a measured one from the Crystallography Open Database", "before_relaxation": {"space_group": "Pnma", "cell": {"a": 15.985, "b": 6.319, "c": 10.995}, "sites": [["Cs", "4c", 0.0065, 0.25, 0.1743], ["Cs", "4c", 0.2044, 0.25, 0.9059], ["Cs", "4c", 0.2561, 0.25, 0.2398], ["Cs", "4c", 0.4393, 0.25, 0.9136], ["Sb", "4c", 0.1618, 0.25, 0.5629], ["Sb", "4c", 0.3436, 0.25, 0.5916]]}}, "measured": ["Measured at an unlisted temperature: a = 15.985 Å, b = 6.319 Å and c = 10.995 Å (Hirschle and Röhr, Zeitschrift für anorganische und allgemeine Chemie 626, 1992, 2000; COD 1526333). The relaxed volume is 2.5% larger. In the measured cell, the relaxed fractional coordinates put every atom within 0.08 Å of its measured place."], "notes_on_the_results": {"notes": ["Relaxed Cs₂Sb: space group Pnma, 24 atoms in the primitive cell, 47.45 Å³ per atom, 4.52 g/cm³", "Neighbours: Cs1 has 3 Sb (1 at 3.88 and 2 at 4.05 Å) and 8 Cs at 4.08 to 4.73 Å. Cs2 has 7 Cs (4 at 3.75 to 3.83 and 3 at 4.31 to 4.69 Å) and 6 Sb at 3.87 to 4.22 Å. Cs3 has 6 Cs (5 at 3.75 to 4.15 and 1 at 4.70 Å) and 6 Sb at 3.88 to 4.21 Å. Cs4 has 4 Sb (1 at 3.64, 1 at 3.90 and 2 at 3.97 Å) and 7 Cs at 3.83 to 4.73 Å. Sb1 has 1 Sb at 2.93 Å and 9 Cs at 3.64 to 4.20 Å. Sb2 has 1 Sb at 2.93 Å and 10 Cs at 3.88 to 4.22 Å.", "DFT ends in this structure both from the starting structure and from a learned potential's guess.", "Formation energy: −0.428 eV per atom, from bcc Cs (space group Im-3m) and rhombohedral Sb (space group R-3m).", "Magnetism: no moments survive from a start with parallel spins.", "Band gap (PBE+D3): 0.34 eV, indirect, from a point near k = (0.36, 0.34, 0) to Γ. The least direct gap is 0.45 eV, at Γ. Here k is in the reciprocal axes of the conventional cell."]}, "run_times": {"this_calculation": ["PBE+D3 single point, 4 runs (24 atoms): from 10 s (12 k-points, light settings) to 42 s (8 k-points, spin-polarised) on 4 vCPUs (AMD EPYC), summing to 1.8 min.", "PBE+D3 relaxation, 3 runs (24 atoms): from 23 s (24 k-points, 7 steps) to 26 s (12 k-points, 5 steps) on 16 vCPUs, summing to 72 s.", "PBE+D3 single point with band energies, 3 runs (24 atoms, 24 k-points): from 14 s (bands at 24 k-points) to 48 s (bands at 55 k-points) on 16 vCPUs, summing to 1.7 min.", "s-dftd3, D3 dispersion energies at several volumes (24 atoms): 1 s on 4 vCPUs (AMD EPYC).", "Together these used 53 vCPU-minutes."]}}